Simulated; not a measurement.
{"capacitor": "A film of wurtzite Ga₀.₆₇Sc₀.₃₃N (0001), 8 cation planes thick, at the polar bulk's lattice, between V-ended VN(111) electrodes", "model": "It's a periodic stack at 0 K, which starts as one domain with abrupt, coherent interfaces, though the search may move their outermost anions. One slab of the electrode joins the film's top to the next image's bottom, which shorts the capacitor. The cell's area is 28.4 Å², each plane has 3 of the film's cations, and the electrodes are strained onto it. The alloy is one ordered arrangement, with the same composition in every layer, and its rarer cations in zigzag chains of neighbours across the film, so its gap can differ from a random alloy's. Unless a change is named, the film starts stoichiometric, in whole bilayers. Polarisation is counted from the flat, layered form's, so it points to the metal-polar face.", "method": "Plane-wave PAW DFT in VASP 6.6.1 at 520 eV, with 5 irreducible k-points, Gaussian smearing of 0.15 eV and no spin. For each face the learned potential PET-MAD proposed structures, from a basin-hopping search of the registry and the outermost atoms' places, at one orientation of the electrode. Where it found several low ones, they were ranked by three DFT steps each, in a film of 6 cation planes whose middle was held as in the bulk. The whole stack's atoms and its third cell vector were then relaxed in r²SCAN+rVV10, with PET-MAD proposing the steps. Every other method is a single point on that structure. A barrier is the distance from the Fermi level to the film's band edge, extrapolated to its outermost cations along the straight line of the electrostatic potential at its middle's atoms, whose slope is the field. In a polar (001) fluorite that line is fitted with a tail from each face, which falls to 31% a plane, so its field is the one that the middle would have without the faces' distortions. r²SCAN+rVV10's edges are those of a crystal that repeats the film's middle, on a Γ-centred mesh and without spin–orbit coupling. Each other method's edges are those, moved by its difference from r²SCAN+rVV10 in the bulk. r²SCAN+rVV10, PBEsol, LDA and RPBE, whose gaps are too small, are each self-consistent in the whole stack. The values with HSE06's edges keep r²SCAN+rVV10's potential and Fermi level in the stack. The polarisation is the Berry phase of the crystal that repeats the middle, and the displacement field adds the electrons' response to the film's field, by PBEsol's optical permittivity. A layer's offset is null where it lacks a fifth or more of the bulk's anions. A contact is a pair within 1.2 times the sum of its covalent radii, and isn't a bond where anions lie between two metals.", "known_errors": "These ideal interfaces miss our marks against measured ones, which are rough, oxidised and full of defects. Our 52 barriers with HSE06's edges are a mean of 0.6 eV (28%) off, counting three that we couldn't calculate as wholly wrong, and their changes between electrodes 0.47 eV (94%), with 71% of signs right. In GaN the Fermi level always came out too near the valence band, by up to 1.2 eV. In our own tests, HSE06 in the whole stack differed from its edges alone by a mean of 0.15 eV, and by up to 0.7 (25%). An electrode twice as thick moved two stacks' barriers by up to 0.07 eV (3%), and Quantum ESPRESSO matched VASP's PBEsol barriers to a mean of 0.01 eV (under 1%). The barriers' changes on switching also miss our mark. Eight are a mean of 0.7 eV (130%) from measured ones, which is worse than guessing no change. SrRuO₃'s screening length on BaTiO₃ is 2.1 and 3.4 times two measured ones. An electrode twice as thick moved two stacks' changes by 0.05 eV (14 and 10%). Faces of nearly the same energy can have very different barriers, and the search can miss a lower one. Between HfO₂, Hf₀.₅Zr₀.₅O₂ and ZrO₂ on one electrode, beyond the usual shift between those films, 30% of the barriers differed by over 0.25 eV (14% of their mean), and the worst by 2.5 eV, which can reverse the change on switching. So such a difference may come from the face that was found, and not from the film or electrode.", "doubts": ["Some of these results are doubtful; see the notes after them."], "the_film's_bulk": {"lattice": "stress-free", "atoms_in_its_cell": 12, "that_cell's_r²SCAN+rVV10_edges_A": [5.725, 5.725, 5.174], "angles_deg": [90.0, 90.0, 120.0], "gaps_eV": {"r²SCAN+rVV10": 3.49, "PBEsol": 3.05, "LDA": 3.09, "RPBE": 3.19, "HSE06": 4.32}, "the_polar_phase's_r²SCAN+rVV10_polarisation_across_the_film_uC_per_cm2": 114.9, "its_PBEsol_optical_permittivity": 6.32}, "the_electrodes": {"crystal": "rock-salt VN", "face": "V-ended VN(111)", "r²SCAN+rVV10_bulk_a_b_c_A": [4.097, 4.097, 4.097], "principal_strains_to_fit_the_film_percent": [-1.2, -1.2], "atomic_planes": 9, "atoms_in_its_first_plane": {"V": 4}}, "on_switching": {"about": "The downward state is the upward one inverted. Each polarity has its own lowest interfaces, so these include any change in their bonding or registry, which a real electrode may not follow. The effective screening length is ε₀ times the barrier's change over the displacement field's, and is negative where that bonding outweighs the imperfect screening.", "either_electrode": {"electron_barrier_with_the_polarisation_pointing_away_less_towards_it_eV": {"the_methods_agree_in_sign": "too close to tell"}}}, "polarised_upwards": {"outcome": "It stays polar, with 102% of the bulk's polarisation across its middle.", "between_the_outermost_cation_planes_A": 17.9, "barriers_at_the_bottom_and_top_eV": {"HSE06's edges on r²SCAN+rVV10's line-up": {"for_electrons": [1.49, 1.54], "for_holes": [2.77, 2.72]}, "r²SCAN+rVV10": {"for_electrons": [1.17, 1.21], "for_holes": [2.26, 2.22]}, "PBEsol": {"for_electrons": [0.94, 0.96], "for_holes": [2.05, 2.03]}, "LDA": {"for_electrons": [0.98, 1.01], "for_holes": [2.05, 2.03]}, "RPBE": {"for_electrons": [1.04, 1.06], "for_holes": [2.09, 2.07]}, "PBEsol_on_a_finer_k-mesh": {"for_electrons": [0.94, 0.92], "for_holes": [2.05, 2.07]}, "r²SCAN+rVV10_with_spin": {"for_electrons": [1.17, 1.21], "for_holes": [2.26, 2.22]}}, "r²SCAN+rVV10_in_the_middle": {"upward_polarisation_of_its_structure_at_no_field_uC_per_cm2": 117.2, "upward_displacement_field_uC_per_cm2": 117.3, "strain_across_the_film_percent": 0.5}, "r²SCAN+rVV10_cation_planes_from_the_bottom": {"height_A": [0.0, 2.56, 5.13, 7.71, 10.32, 12.95, 15.58, 17.9], "cations'_offset_above_their_layer's_anions_A": [1.16, 0.59, 0.58, 0.59, 0.6, 0.61, 0.62, -1.29], "that_offset_in_the_bulk_A": [0.58, 0.58, 0.58, 0.58, 0.58, 0.58, 0.58, 0.58], "states_at_the_Fermi_level_per_eV_and_cation": [0.084, 0.021, 0.0024, 0.00076, 0.0016, 0.017, 0.099, 0.22], "cations'_mean_Bader_charge_e": [1.09, 1.67, 1.7, 1.7, 1.7, 1.69, 1.25, 0.65]}, "r²SCAN+rVV10_interfaces": {"bottom": {"outermost_cations_to_the_electrode's_first_plane_A": 2.38, "that_plane's_buckling_A": 0.1, "outermost_non-metals'_heights_beyond_those_cations_A": {"N": [1.13, 1.13, 1.2]}, "contacts_from_the_film_to_the_electrode": [{"pair": "N–V", "per_nm2": 31.7, "shortest_and_mean_A": [1.97, 2.06]}, {"pair": "Ga–V", "per_nm2": 14.1, "shortest_and_mean_A": [2.49, 2.75]}, {"pair": "Sc–V", "per_nm2": 10.6, "shortest_and_mean_A": [2.86, 2.92]}], "this_face_has_reacted": "The electrode took 3 of the film's N in each cell, against 3 of its cations in a plane.", "Bader_charge_of_the_electrode's_nearer_half_e_per_nm2": 9.36, "outermost_non-metals'_mean_Bader_charges_e": {"N": -1.58}, "search": "Of 192 structures relaxed on PET-MAD, no other was distinct and low enough to try in DFT."}, "top": {"outermost_cations_to_the_electrode's_first_plane_A": 2.47, "that_plane's_buckling_A": 0.07, "outermost_non-metals'_heights_beyond_those_cations_A": {"N": [1.28, 1.28, 1.29]}, "contacts_from_the_film_to_the_electrode": [{"pair": "N–V", "per_nm2": 31.7, "shortest_and_mean_A": [1.99, 2.03]}, {"pair": "Ga–V", "per_nm2": 14.1, "shortest_and_mean_A": [2.56, 2.84]}, {"pair": "Sc–V", "per_nm2": 10.6, "shortest_and_mean_A": [2.94, 2.95]}], "the_film_is_reconstructed_here": "Its last bilayer has flipped over, with N outside its cations.", "this_face_has_reacted": "The electrode took 3 of the film's N in each cell, against 3 of its cations in a plane.", "Bader_charge_of_the_electrode's_nearer_half_e_per_nm2": 9.95, "outermost_non-metals'_mean_Bader_charges_e": {"N": -1.54}, "search": "PET-MAD relaxed 192 structures, and DFT tried 4. In J/m² over the chosen one they had 0.02, 0.00, 0.04, 0.33 in r²SCAN+rVV10, roughly, and -0.01, 0.00, 0.10, 0.30 on PET-MAD."}}, "r²SCAN+rVV10_structure": {"formula": "N40Sc8Ga16V20", "cell_A": [[5.725, 0.0, 0.0], [-2.862, 4.958, 0.0], [-1.816, 0.73, 32.443]], "atoms_x_y_z_A": "N -0.16 1.66 -6.12; N -1.65 4.27 -6.11; N 1.29 4.23 -6.03; N 2.71 1.75 -5.92; V -0.07 0.16 -4.86; V -0.20 4.95 -4.86; V -1.41 2.67 -4.86; V 1.14 2.57 -4.85; N 2.75 3.44 -3.66; N 4.19 0.94 -3.66; N 1.30 0.94 -3.62; N -0.10 3.44 -3.47; V 2.77 1.78 -2.45; V -1.56 4.27 -2.38; V 1.36 4.25 -2.36; V -0.11 1.77 -2.35; N 1.32 1.04 -1.20; N 4.18 0.95 -1.13; N 2.76 3.36 -1.13; Ga -0.23 3.63 -0.09; Ga 2.76 1.64 0.04; Sc 0.02 0.09 0.06; N 0.19 3.10 1.79; N 3.02 1.74 1.91; N 2.85 4.93 2.21; Sc -0.79 4.87 2.50; Ga -0.87 1.67 2.58; Ga 1.96 3.23 2.59; N -0.98 1.77 4.50; N 1.88 3.15 4.51; N -0.78 4.93 4.64; Sc 2.87 4.94 5.02; Ga 2.93 1.66 5.17; Ga 0.07 3.25 5.19; N 3.00 1.74 7.11; N 0.13 3.17 7.12; N 2.82 4.94 7.14; Sc -0.87 4.94 7.64; Ga -0.89 1.64 7.75; Ga 1.97 3.27 7.75; N 1.92 3.21 9.70; N -0.95 1.72 9.71; N -0.82 4.95 9.74; Ga 0.06 3.29 10.30; Ga 2.91 1.65 10.31; Sc -2.82 4.95 10.34; N 0.10 3.25 12.25; N 2.96 1.70 12.26; N -2.83 4.95 12.48; Ga -0.91 1.70 12.88; Ga 1.94 3.25 12.89; Sc -0.81 4.95 13.07; N -1.03 1.78 14.79; N 1.82 3.18 14.81; N 2.02 0.00 15.30; Sc 5.60 0.01 15.45; Ga 2.94 1.80 15.62; Ga 0.05 3.14 15.68; Ga 2.42 3.34 17.86; Sc 2.39 0.01 17.89; Ga -0.48 1.65 17.96; N -1.92 4.13 19.18; N 0.94 4.14 19.19; N 2.33 1.67 19.19; V -0.49 3.34 20.35; V 3.77 0.82 20.35; V 0.98 0.80 20.36; V 2.37 3.31 20.42; N -0.47 1.66 21.45; N -1.91 4.13 21.64; N 0.96 4.12 21.66; N 2.38 1.66 21.67; V -0.44 4.92 22.78; V 3.93 2.42 22.81; V 5.26 0.14 22.83; V 0.83 2.42 22.91; N 2.37 3.31 23.96; N 0.96 0.73 24.02; N -0.58 3.37 24.03; N 3.78 0.82 24.04; V -0.41 1.71 25.12; V 2.18 1.71 25.18; V 0.89 3.98 25.18; V -2.02 4.09 25.40"}}, "notes_on_the_results": {"doubts": ["In this stack, the bottom face reacted in the search and isn't abrupt, as the electrode took 3 of the film's N in each cell, against 3 of its cations in a plane.", "In this stack, the top face reacted in the search and isn't abrupt, as the electrode took 3 of the film's N in each cell, against 3 of its cations in a plane.", "In this stack, the potential in the film's middle strays 0.07 eV (rms) from a straight line, so its field and barriers are rough."]}, "run_times": ["r²SCAN+rVV10 relaxation of the film's bulk crystal in VASP (12 atoms): 2,626 s on 32 vCPUs (AMD EPYC).", "r²SCAN+rVV10, PBEsol, LDA, RPBE, TASK band edges of the film's bulk crystal in VASP (12 atoms): 239 s on 32 vCPUs (AMD EPYC).", "HSE06 band edges of the film's bulk crystal in VASP (12 atoms): 3,749 s on 32 vCPUs (AMD EPYC).", "r²SCAN+rVV10 Berry phases and PBEsol optical permittivity of the film's bulk crystal in VASP (12 atoms): 886 s on 32 vCPUs (AMD EPYC).", "r²SCAN+rVV10 relaxation of an electrode's bulk crystal in VASP (8 atoms): 736 s on 16 vCPUs (AMD EPYC).", "search for an interface's structure with the learned potential PET-MAD, 2 runs (60 atoms): 229 to 254 s each on 32 vCPUs (AMD EPYC).", "first relaxation of a capacitor with the learned potential PET-MAD, 5 runs (72 to 84 atoms): 19 to 27 s each on 8 vCPUs (AMD EPYC, Intel Xeon).", "r²SCAN+rVV10 relaxation of a capacitor in VASP, with steps from PET-MAD, 7 runs (72 to 84 atoms): 1,413 to 4,382 s each on 32 vCPUs (AMD EPYC, Intel Xeon).", "r²SCAN+rVV10 single point of a capacitor in VASP, with Bader charges by critic2 (84 atoms): 734 s on 32 vCPUs (Intel Xeon).", "PBEsol, LDA, RPBE single points of a capacitor in VASP (84 atoms): 881 s on 32 vCPUs (Intel Xeon).", "PBEsol single point of a capacitor in VASP (84 atoms): 622 s on 32 vCPUs (Intel Xeon).", "r²SCAN+rVV10 single point of a capacitor with spin in VASP (84 atoms): 2,101 s on 32 vCPUs (AMD EPYC).", "r²SCAN+rVV10 band edges and Berry phase of a crystal that repeats the film's middle in VASP (12 atoms): 80 s on 32 vCPUs (AMD EPYC)."]}